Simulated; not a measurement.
{"property": "binding energies and charge levels of a defect pair", "host": "monoclinic HfO₂", "formula": "HfO2", "space_group": "P2_1/c", "defect": "La on a site of Hf next to Sn on a site of Hf", "symbol": "La_Hf–Sn_Hf", "method": "The defects' values and the gaps are calculated by DFT, and not measured. The main ones are the hybrid HSE06's, with PBE0's and r²SCAN's beside them where those were obtained. The program is the DFT code, a plane-wave PAW code, at 420 eV, with one mean-value k-point in each supercell. In every functional the cell is held at r²SCAN's lattice, and the host's sites and the distances between them are r²SCAN's. At each charge r²SCAN relaxed many starts in the small cell (sites, bonds made or broken, spins and random moves), and the best of those in the main cell. HSE06 then relaxed the best few at the charges that might be stable, with further starts where a carrier might settle on one atom. PBE0, whose gap is wider, relaxed HSE06's lowest states again. Charged cells have Kumagai and Oba's correction (Phys. Rev. B 89, 195205), by our own code, with the static permittivity. Band edges are the perfect crystal's in the same functional, a hybrid's from a coarse mesh plus r²SCAN's change to a fine one, and they aren't shifted to the measured gap. As a check of the size, r²SCAN's lowest structures were relaxed again in the large cell. There is no spin–orbit coupling, dispersion term or vibrational energy. Each run's spin is collinear and fixed. Open shells with no net spin were tried only on dangling bonds in a covalent crystal, or where some moments had turned over by themselves. Holes on separate anions were mostly tried only with parallel spins, so their net spin is undecided.", "known_error": "Against 60 measured levels of pairs, most of them in Si and none a deep one in an oxide, this method's HSE06 missed by 0.09 eV on average and by at most 0.42, so close levels or spins may be in the wrong order, and 14 of the 60 came out metastable or at or beyond a band's edge. Against 18 measured binding energies HSE06 missed by 0.21 eV on average and by at most 0.74, nearly always binding too strongly. Other functionals' values weren't checked against measurements. Levels in wide-gap oxides and nitrides are probably less sure, since they move with the share of exact exchange. The large cell moved about 95% of r²SCAN's levels and bindings by 0.09 eV or less, though it tends to move a layered host's further. Searching 61 defects again, with three times the random moves, found a lower state in HSE06 for 5 of them, by 0.2 to 0.5 eV, and at 7 of 183 stable charges.", "definitions": "The two parts are nearest neighbours of their kinds of site, and an interstitial lies beside its partner or on an atom beside it. A binding energy is the separate parts' energy less the pair's, so it's positive where they attract. At a fixed charge the parts share it in the cheapest way that their counted states allow, which may leave a hole (h⁺) or an electron (e⁻) to the crystal. At a given Fermi level each has its own stable charge, and electrons come and go at that level. A neutral defect is the lowest of its neutral state and its charged ones with their carriers given to the crystal, at the band's edge or self-trapped. Each charge has the lowest sites, shape and spin that were found for it, so a level may join states on unlike sites. Levels are thermodynamic. Stable charges, structures and unlabelled values are HSE06's. A level at or just beyond an edge is of a localised state, and may lie inside the real gap, above all where HSE06's is too narrow. Another functional's values are for the same charges, from its own valence band, and may lie outside its own gap. They're left out where no such state was obtained in it, or its lowest isn't counted. A state isn't counted if a carrier has over 30% of its weight spread on the far half of the atoms, so shallow, hydrogen-like levels are missing, and such a donor or acceptor shows as charged across the gap. Nor is one in which the host breaks down at an extreme charge, by joining its anions with more holes than the parts bring or by further atoms leaving their sites, though most that have a milder charge's shape do count, as do most pairs with v_O at +2. Such states weren't searched in full. A state's energy is its cell's less the perfect cell's, with its electrons exchanged at the valence band's top and no reservoir for its atoms. Its nearest atoms are in Å from its middle. An atom's moment is the spin in its share of the cell, which can be a neighbour's dangling bond's. A small v is a vacancy.", "notes_with_values_in_HSE06_unless_they_name_another_method": ["Some of these results are doubtful; see the notes after them."], "band_gap_eV": {"HSE06": 5.69, "PBE0": 6.45, "r2SCAN": 4.59}, "binding_energies": {"at_fixed_charge": [{"reaction": "La_Hf(+2) + Sn_Hf(0) → La_Hf–Sn_Hf(+2)", "doubt": "Undecided, since in HSE06 it would move by -0.5 eV with the rearranged states that aren't counted.", "binding_eV": {"HSE06": 0.42, "PBE0": 0.43}}, {"reaction": "La_Hf(+1) + Sn_Hf(0) → La_Hf–Sn_Hf(+1)", "binding_eV": {"HSE06": 0.41, "PBE0": 0.41}}, {"reaction": "La_Hf(0) + Sn_Hf(0) → La_Hf–Sn_Hf(0)", "binding_eV": {"HSE06": 0.44, "PBE0": 0.45, "r2SCAN": 0.41, "r2SCAN_in_the_large_cell": 0.41}}, {"reaction": "La_Hf(-1) + Sn_Hf(0) → La_Hf–Sn_Hf(-1)", "binding_eV": {"HSE06": 0.21, "PBE0": 0.21, "r2SCAN": 0.18, "r2SCAN_in_the_large_cell": 0.18}}, {"reaction": "La_Hf(-1) + Sn_Hf(-2) → La_Hf–Sn_Hf(-3)", "binding_eV": {"HSE06": -0.14, "PBE0": -0.14, "r2SCAN": -0.14, "r2SCAN_in_the_large_cell": -0.11}}], "by_fermi_level_in_HSE06": [{"fermi_level": "the host's own trapped hole's", "reaction": "La_Hf(+2) + Sn_Hf(+1) + e⁻ → La_Hf–Sn_Hf(+2)", "binding_eV": {"HSE06": 0.37}}, {"fermi_level": "mid-gap", "reaction": "La_Hf(-1) + Sn_Hf(0) → La_Hf–Sn_Hf(-1)", "binding_eV": {"HSE06": 0.21}}, {"fermi_level": "the conduction band's bottom", "reaction": "La_Hf(-1) + Sn_Hf(-2) → La_Hf–Sn_Hf(-3)", "binding_eV": {"HSE06": -0.14}}], "between_neutral_defects_in_HSE06": {"binding_eV": {"HSE06": 0.44}, "with_their_carriers_in_the_crystal": []}, "further_apart_in_r2SCAN": {"charge": -1, "about": "Some pairings beyond nearest neighbours, on the nearest pair's kinds of site, each relaxed once at its spin, with no search. A negative energy means that it's bound more strongly.", "pairings": [{"sites_apart_Å": 4.54, "energy_above_the_nearest_pair_eV": {"r2SCAN": 0.18}}]}}, "stable_charges_in_HSE06": [2, 1, 0, -1, -3], "charge_transition_levels": [{"transition": "(+2/+1)", "above_valence_band_eV": {"HSE06": 0.22, "PBE0": 0.6}, "below_conduction_band_in_HSE06_eV": 5.47}, {"transition": "(+1/0)", "above_valence_band_eV": {"HSE06": 0.31, "PBE0": 0.69}, "below_conduction_band_in_HSE06_eV": 5.37}, {"transition": "(0/-1)", "above_valence_band_eV": {"HSE06": 0.97, "PBE0": 1.35, "r2SCAN": 0.38, "r2SCAN_in_the_large_cell": 0.4}, "below_conduction_band_in_HSE06_eV": 4.71}, {"transition": "(-1/-3)", "above_valence_band_eV": {"HSE06": 4.71, "PBE0": 5.11, "r2SCAN": 3.98, "r2SCAN_in_the_large_cell": 3.97}, "below_conduction_band_in_HSE06_eV": 0.97}], "levels_of_metastable_charges_between": [{"transition": "(-1/-2)", "above_valence_band_eV": {"HSE06": 5.09, "r2SCAN": 4.3}, "below_conduction_band_in_HSE06_eV": 0.6}, {"transition": "(-2/-3)", "above_valence_band_eV": {"HSE06": 4.34, "r2SCAN": 3.65}, "below_conduction_band_in_HSE06_eV": 1.35}], "parts_alone": {"La_Hf": {"stable_charges_in_HSE06": [2, 1, 0, -1], "charge_transition_levels": [{"transition": "(+2/+1)", "above_valence_band_eV": {"HSE06": 0.21, "PBE0": 0.59}, "below_conduction_band_in_HSE06_eV": 5.48}, {"transition": "(+1/0)", "above_valence_band_eV": {"HSE06": 0.35, "PBE0": 0.73}, "below_conduction_band_in_HSE06_eV": 5.34}, {"transition": "(0/-1)", "above_valence_band_eV": {"HSE06": 0.74, "PBE0": 1.12, "r2SCAN": 0.15, "r2SCAN_in_the_large_cell": 0.17}, "below_conduction_band_in_HSE06_eV": 4.95}]}, "Sn_Hf": {"stable_charges_in_HSE06": [1, 0, -2], "charge_transition_levels": [{"transition": "(+1/0)", "above_valence_band_eV": {"HSE06": 0.16, "PBE0": 0.54}, "below_conduction_band_in_HSE06_eV": 5.53}, {"transition": "(0/-2)", "above_valence_band_eV": {"HSE06": 4.54, "PBE0": 4.94, "r2SCAN": 3.82, "r2SCAN_in_the_large_cell": 3.82}, "below_conduction_band_in_HSE06_eV": 1.15}], "levels_of_metastable_charges_between": [{"transition": "(0/-1)", "above_valence_band_eV": {"HSE06": 4.76, "PBE0": 5.17, "r2SCAN": 4.01, "r2SCAN_in_the_large_cell": 4.01}, "below_conduction_band_in_HSE06_eV": 0.92}, {"transition": "(-1/-2)", "above_valence_band_eV": {"HSE06": 4.31, "PBE0": 4.71, "r2SCAN": 3.62, "r2SCAN_in_the_large_cell": 3.63}, "below_conduction_band_in_HSE06_eV": 1.37}]}}, "states": [{"method": "HSE06", "charge": 2, "stable_for_fermi_levels_eV": [0.0, 0.22], "net_spin_μB": 3, "structure": "One La lies on a 7-fold site of Hf, with 7 O at 2.34 to 2.47 Å. One Sn lies on a 7-fold site of Hf, with 6 O at 2.00 to 2.14 Å. Those two atoms are 3.80 Å apart. Its largest moments, in μB, are 0.80 on O, 0.59 on O, 0.54 on O, 0.40 on O and 0.35 on O.", "energy_eV": {"HSE06": 19170.229}, "of_which_Kumagai_Oba_correction_eV": 0.142, "nearest_atoms": ["La -1.35 1.31 0.26", "Sn 1.35 -1.31 -0.26", "O 0.76 0.30 0.76", "O -0.48 -2.13 -0.36", "O 2.43 -2.70 -1.32", "O 2.05 -2.48 1.29", "O 0.50 -0.39 -1.93", "O 2.90 -0.06 -1.04", "O -0.71 2.12 2.37", "O -0.40 3.41 -0.21", "O -2.43 -0.14 -1.25", "O -2.69 -0.19 1.56", "O -2.63 2.60 -1.38", "O -3.13 2.61 1.37", "O 2.67 0.10 1.75", "O -4.67 -0.35 -1.97", "O 0.14 5.51 0.57"], "next_state_found": {"method": "HSE06", "higher_by_eV": {"HSE06": 0.12}, "net_spin_μB": 3, "structure": "One La lies 0.30 Å from a 7-fold site of Hf, with 7 O at 2.27 to 2.49 Å. One Sn lies on a 7-fold site of Hf, with 6 O at 2.00 to 2.14 Å. Those two atoms are 3.80 Å apart. Its largest moments, in μB, are 0.77 on O, 0.56 on O, 0.51 on O, 0.45 on O and 0.37 on O."}}, {"method": "HSE06", "charge": 1, "stable_for_fermi_levels_eV": [0.22, 0.31], "net_spin_μB": 2, "structure": "One La lies on a 7-fold site of Hf, with 7 O at 2.30 to 2.46 Å. One Sn lies on a 7-fold site of Hf, with 6 O at 2.00 to 2.14 Å. Those two atoms are 3.83 Å apart. Its largest moments, in μB, are 0.58 on O, 0.53 on O, 0.41 on O and 0.36 on O.", "energy_eV": {"HSE06": 19170.449}, "of_which_Kumagai_Oba_correction_eV": 0.006, "nearest_atoms": ["La -1.35 1.32 0.27", "Sn 1.35 -1.32 -0.27", "O -0.46 -2.17 -0.37", "O 0.76 0.29 0.76", "O 2.44 -2.72 -1.33", "O 2.05 -2.49 1.28", "O 0.52 -0.43 -1.95", "O 2.90 -0.07 -1.04", "O -2.33 -0.15 -1.21", "O -0.42 3.41 -0.21", "O -0.71 2.11 2.39", "O -2.70 -0.19 1.56", "O -2.66 2.57 -1.38", "O -3.14 2.61 1.38", "O 2.66 0.08 1.74", "O 0.14 5.50 0.55"], "next_state_found": {"method": "HSE06", "higher_by_eV": {"HSE06": 0.07}, "net_spin_μB": 2, "structure": "One La lies 0.30 Å from a 7-fold site of Hf, with 7 O at 2.22 to 2.49 Å. One Sn lies on a 7-fold site of Hf, with 6 O at 2.00 to 2.14 Å. Those two atoms are 3.80 Å apart. Its largest moments, in μB, are 0.74 on O, 0.56 on O and 0.38 on O."}}, {"method": "HSE06", "charge": 0, "stable_for_fermi_levels_eV": [0.31, 0.97], "net_spin_μB": 1, "structure": "One La lies on a 7-fold site of Hf, with 7 O at 2.23 to 2.48 Å. One Sn lies on a 7-fold site of Hf, with 6 O at 2.00 to 2.13 Å. Those two atoms are 3.82 Å apart. Its largest moments, in μB, are 0.58 on O and 0.37 on O.", "energy_eV": {"HSE06": 19170.763}, "of_which_Kumagai_Oba_correction_eV": 0, "nearest_atoms": ["La -1.36 1.32 0.28", "Sn 1.36 -1.32 -0.28", "O 0.76 0.28 0.77", "O -0.45 -2.17 -0.38", "O 2.44 -2.71 -1.33", "O 2.05 -2.48 1.28", "O 0.52 -0.41 -1.94", "O 2.90 -0.06 -1.04", "O -0.33 3.17 -0.42", "O -2.34 -0.15 -1.21", "O -0.71 2.13 2.40", "O -2.73 -0.21 1.58", "O -2.71 2.56 -1.38", "O -3.14 2.62 1.39", "O 2.66 0.10 1.75"], "next_state_found": {"method": "HSE06", "higher_by_eV": {"HSE06": 0.34}, "net_spin_μB": 1, "structure": "One La lies on a 7-fold site of Hf, with 7 O at 2.24 to 2.47 Å. One Sn lies on a 7-fold site of Hf, with 7 O at 2.03 to 2.56 Å. Those two atoms are 4.00 Å apart. Its largest moments, in μB, are 0.48 on O and 0.45 on O."}}, {"method": "HSE06", "charge": -1, "stable_for_fermi_levels_eV": [0.97, 4.71], "net_spin_μB": 0, "structure": "One La lies on a 7-fold site of Hf, with 7 O at 2.25 to 2.46 Å. One Sn lies on a 7-fold site of Hf, with 6 O at 1.97 to 2.13 Å. Those two atoms are 3.84 Å apart.", "energy_eV": {"HSE06": 19171.736}, "of_which_Kumagai_Oba_correction_eV": 0.175, "nearest_atoms": ["La -1.39 1.31 0.25", "Sn 1.39 -1.31 -0.25", "O 0.55 0.21 0.69", "O -0.38 -2.27 -0.45", "O 2.08 -2.56 1.25", "O 0.60 -0.50 -2.02", "O 2.48 -2.74 -1.35", "O 2.94 -0.11 -1.07", "O -0.29 3.13 -0.46", "O -2.29 -0.21 -1.26", "O -0.65 2.09 2.35", "O -2.71 -0.26 1.56", "O -3.14 2.59 1.37", "O -2.69 2.53 -1.44", "O 2.78 0.00 1.70"], "next_state_found": {"method": "HSE06", "higher_by_eV": {"HSE06": 0.1}, "net_spin_μB": 0, "structure": "One La lies on a 7-fold site of Hf, with 7 O at 2.23 to 2.48 Å. One Sn lies on a 7-fold site of Hf, with 7 O at 2.02 to 2.56 Å. Those two atoms are 4.01 Å apart."}}, {"method": "HSE06", "charge": -2, "stable_for_fermi_levels_eV": null, "net_spin_μB": 1, "structure": "One La lies on a 7-fold site of Hf, with 7 O at 2.25 to 2.44 Å. One Sn lies on a 7-fold site of Hf, with 7 O at 2.06 to 2.53 Å. Those two atoms are 3.48 Å apart. Its largest moments, in μB, are 0.40 on Sn and 0.11 on O.", "energy_eV": {"HSE06": 19176.827}, "of_which_Kumagai_Oba_correction_eV": 0.537}, {"method": "HSE06", "charge": -3, "stable_for_fermi_levels_eV": [4.71, 5.69], "net_spin_μB": 0, "structure": "One La lies on a 7-fold site of Hf, with 7 O at 2.25 to 2.47 Å. One Sn lies on a 7-fold site of Hf, with 7 O at 2.13 to 2.61 Å. Those two atoms are 3.42 Å apart.", "energy_eV": {"HSE06": 19181.164}, "of_which_Kumagai_Oba_correction_eV": 1.049, "nearest_atoms": ["La 1.14 -1.26 0.21", "Sn -1.14 1.26 -0.21", "O -3.00 0.27 -0.49", "O -2.24 2.94 0.55", "O -1.85 2.01 -2.20", "O 2.40 0.43 -0.57", "O 3.09 -2.39 0.59", "O -0.39 -0.24 1.64", "O 0.40 -2.93 -1.29", "O 0.16 -0.32 -1.73", "O 2.09 -0.49 2.29", "O -0.07 -2.98 1.51", "O 0.72 2.61 -1.38", "O 0.23 2.51 1.63"], "next_state_found": {"method": "HSE06", "higher_by_eV": {"HSE06": 0.15}, "net_spin_μB": 0, "structure": "One La lies on a 7-fold site of Hf, with 7 O at 2.22 to 2.50 Å. One Sn lies on a 7-fold site of Hf, with 7 O at 2.09 to 2.62 Å. Those two atoms are 3.76 Å apart."}}, {"method": "HSE06", "charge": -4, "stable_for_fermi_levels_eV": null, "net_spin_μB": 1, "structure": "One La lies on a 7-fold site of Hf, with 7 O at 2.23 to 2.55 Å. One Sn lies on a 7-fold site of Hf, with 7 O at 2.11 to 2.64 Å. Those two atoms are 3.61 Å apart. Of the host's other atoms, these have drawn together: O–Hf from 3.57 to 2.82 Å. No atom near it has a moment of 0.1 μB.", "energy_eV": {"HSE06": 19187.579}, "of_which_Kumagai_Oba_correction_eV": 1.595}, {"method": "HSE06", "charge": -5, "stable_for_fermi_levels_eV": null, "net_spin_μB": 0, "structure": "One La lies on a 7-fold site of Hf, with 7 O at 2.28 to 2.48 Å. One Sn lies 0.52 Å from a 7-fold site of Hf, with 5 O at 2.14 to 2.75 Å. Those two atoms are 3.03 Å apart.", "energy_eV": {"HSE06": 19194.047}, "of_which_Kumagai_Oba_correction_eV": 2.67}], "search": {"charges_tried": [-5, -4, -3, -2, -1, 0, 1, 2], "r2SCAN_relaxations_in_the_small_cell": 434, "r2SCAN_relaxations_in_the_main_cell": 53, "HSE06_relaxations": 32}, "host_crystal": {"lattice": "relaxed in r²SCAN", "primitive_cell_Å": ["5.1140 0.0000 -0.0063", "0.0000 5.1815 0.0000", "-0.8642 0.0000 5.2243"], "atoms_Å": ["Hf 0.8923 0.2168 1.5230", "Hf 3.3574 4.9648 3.6950", "Hf 3.7896 2.8075 1.0828", "Hf 0.4602 2.3740 4.1351", "O -0.1845 3.8465 2.7241", "O 4.4343 1.3350 2.4938", "O 4.0022 1.2557 5.1060", "O 0.2476 3.9258 0.1120", "O 1.6318 0.8613 3.4243", "O 2.6180 4.3202 1.7937", "O 2.1859 3.4521 4.4058", "O 2.0639 1.7294 0.8121"], "static_permittivity_in_r2SCAN_xx_yy_zz": [19.8, 18.3, 15.0], "supercells": {"small": {"atoms": 96, "nearest_image_Å": 10.6}, "main": {"atoms": 144, "nearest_image_Å": 12.4, "matrix": [[-1, 2, -1], [1, 2, 1], [2, -1, -1]], "k_point": [0.23, -0.23, -0.208]}, "large": {"atoms": 288, "nearest_image_Å": 15.9}}}, "notes_on_the_results": {"notes_with_values_in_HSE06_unless_they_name_another_method": ["La_Hf–Sn_Hf(+1) has a state in which atoms of the host have joined or left their sites to take the further holes, which isn't counted. It would lie under the less positive charges for a Fermi level below 0.98 eV. The state that is given lies 0.68 eV above it.", "La_Hf(+1) has a state in which atoms of the host have joined or left their sites to take the further holes, which isn't counted. It would lie under the less positive charges for a Fermi level below 0.79 eV. The state that is given lies 0.49 eV above it.", "La_Hf(+2) has a state in which atoms of the host have joined or left their sites to take the further holes, which isn't counted. It would lie under the less positive charges for a Fermi level below 0.55 eV. The state that is given lies 0.54 eV above it.", "In HSE06 the host traps a hole by itself, 0.10 eV from the band's edge, so a further one that a defect holds no more than 0.05 eV deeper isn't counted."]}, "run_times": ["search of many r²SCAN relaxations, four at a time, in the small cell, 10 runs (96 atoms): 2,072 to 4,968 s each on 16 vCPUs (AMD EPYC).", "r²SCAN relaxation, in the main cell, 55 runs: 72 to 716 s each on 8 vCPUs (AMD EPYC, Intel Xeon).", "HSE06 band edges, in the primitive cell (12 atoms): 17 s on 32 vCPUs (AMD EPYC).", "r²SCAN band edges, in the primitive cell, 2 runs (12 atoms): 8 to 42 s each on 32 vCPUs (AMD EPYC).", "HSE06 relaxation, in the main cell, 33 runs: 7 to 32 s each on one H100.", "r²SCAN relaxation, in the large cell: 94 s on 32 vCPUs (AMD EPYC).", "r²SCAN relaxation, in the large cell, 4 runs: 7 to 13 s each on one H100.", "PBE0 relaxation, in the main cell, 6 runs: 6 to 13 s each on one H100.", "PBE0 band edges, in the primitive cell (12 atoms): 15 s on 32 vCPUs (AMD EPYC)."]}